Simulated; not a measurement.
{"formula": "ZrMn4Si2", "space_group": "P4_2/mnm", "property": "Bader charges", "method": {"name": "r²SCAN, with Bader's analysis of the density", "program": "our DFT code", "known_error": "In our tests on over 100 crystals, our DFT code's and VASP's mean charges of an element differed by 0.01 e in the median, and by about 0.3 e at most, in perchlorates, where our DFT code's match a calculation with all the electrons."}, "notes": ["A Bader charge is not an oxidation state: in a salt it's usually smaller, and in an alloy it also counts how the atoms share the space.", "Our own script averages the atoms' charges, and gives any maximum of the density on a bond between two like atoms of a non-metal or metalloid to those atoms.", "Electrons between the atoms, as in an electride, count as an atom's unless the density has a maximum there.", "The remaining notes are on the crystal's structure and ground state.", "r²SCAN can give a metal moments that are too large, or that the real one lacks, and can choose the wrong order."], "structure": {"cell": {"a": 7.174, "c": 3.857}, "sites": [["Zr", "2a", 0, 0, 0], ["Mn", "8i", 0.1515, 0.5954, 0], ["Si", "4f", 0.2909, 0.2909, 0]], "relaxed_in": "r²SCAN", "starting_structure": "a calculated one, made by putting other elements into a structure from the Materials Project or the Crystallography Open Database and relaxing it with the learned potential PET-OMat"}, "values": {"mean_charges_e": {"Zr": 1.6, "Mn": 0.14, "Si": -1.08}, "mean_basin_volumes_Å3": {"Zr": 14.4, "Mn": 12.4, "Si": 17.6}}, "ground_state": {"method": "r²SCAN", "program": "our DFT code", "energy_above_hull_meV_per_atom": 39, "magnetic_order": "antiferromagnetic"}, "run_times": {"this_property": ["Our DFT code, r²SCAN single point with Bader charges (14 atoms, 448 k-points, spin-polarised): 43 s on 16 vCPUs (AMD EPYC)."]}}